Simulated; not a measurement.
{"formula": "Ca2IrAuC", "space_group": "P4/mmm", "property": "electric field gradients and quadrupole couplings", "method": {"name": "r²SCAN", "program": "dft", "known_error": "These runs use's own PAW data, which differ from the ground state's."}, "notes": ["The gradients are for atoms at rest. Vzz is the tensor's principal value of largest size. A coupling is the size of eQVzz/h, for the isotope's tabulated quadrupole moment Q (Stone, IAEA, INDC(NDS)-0833, 2021).", "Spin–orbit coupling is left out, which can move the gradients at and beside Ir and Au. In our tests it moved some heavy elements' by next to nothing, and Bi's in Bi₂Se₃ by over half."], "caution": "Some of these results are doubtful; see the notes after them.", "structure": {"cell": {"a": 5.123, "c": 3.807}, "sites": [["Ca", "2e", 0, 0.5, 0.5], ["Ir", "1a", 0, 0, 0], ["Au", "1c", 0.5, 0.5, 0], ["C", "1b", 0, 0, 0.5]], "relaxed_in": "r²SCAN", "starting_structure": "a calculated one from the Alexandria database"}, "values": {"sites": {"Ca": {"Vzz_1e21_V_per_m2": -5.31, "asymmetry": 0.38, "isotope": "43Ca", "quadrupole_coupling_size_MHz": 5.24, "highest_NQR_line_MHz": 1.11}, "Ir": {"Vzz_1e21_V_per_m2": -92.8, "asymmetry": 0.0, "isotope": "191Ir", "quadrupole_coupling_size_MHz": 1832, "highest_NQR_line_MHz": 916}, "Au": {"Vzz_1e21_V_per_m2": 5.42, "asymmetry": 0.0, "Vzz_axis": "along c", "isotope": "197Au", "quadrupole_coupling_size_MHz": 71.7, "highest_NQR_line_MHz": 35.8}, "C": {"Vzz_1e21_V_per_m2": -5.29, "asymmetry": 0.0}}}, "ground_state": {"method": "r²SCAN", "program": "dft", "energy_above_hull_meV_per_atom": 47, "magnetic_order": "none"}, "notes_on_the_results": {"notes": ["By Löwdin's projections in the DFT code, Au's d orbitals hold 9.76 electrons, and dxy + dx²−y² − (dxz + dyz)/2 − dz² is +0.02, with z along the axis of Vzz. These counts move charge from anions to cations, so they compare only between sites with like neighbours, and to about 0.03 electron. A positive imbalance makes Vzz more positive, but uneven p orbitals, which aren't counted, often outweigh it.", "The gradient at Au is less sure than the known error says. Those of linear gold(I) were 11 to 38% too small, and those of square-planar gold(III) up to 1.9 mm/s off, most of all where the measured one is near zero.", "The gradient at Ir is less sure than the known error says.", "At Ca, Ir and C, a coarser mesh of k-points may change the gradient by up to a quarter, or by 0.04 × 10²¹ V/m² where it is small."]}, "run_times": {"this_property": ["r²SCAN single point with electric field gradients (5 atoms, 3,840 k-points): 47 s on 4 vCPUs (Intel Xeon).", "r²SCAN single point with electric field gradients on a coarser k-mesh as a check (5 atoms, 1,782 k-points): 36 s on 4 vCPUs (Intel Xeon).", "r²SCAN single point (5 atoms, 882 k-points): 13 s on 4 vCPUs (AMD EPYC).", "Together these used 6.4 vCPU-minutes."]}}